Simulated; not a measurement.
{"material": "amorphous In₀.₉Er₀.₁O₁.₅ on monolayer WS₂", "family": "amorphous insulators on monolayer channels", "design": {"channel": "WS2", "host": "In", "guest": "Er", "share": 0.1, "nitrogen": 0}, "what": "one periodic stack of partly crystallised In₀.₉Er₀.₁O₁.₅ and monolayer WS₂, with two interfaces", "formula": "Er5In45W12H8O79S24", "method": "A stack is periodic, with one perfect trigonal prismatic sheet of 12 formula units between the two faces of a film of the insulator. The film was melted and quenched alone by the learned potential PET-MAD, with every mass set to 25 u, and four hydrogens on each face, which extra anions balance (two H₂O in an oxide). Restraints kept it within 21 Å, the anions apart, and each hydrogen on an anion near its face. That potential, with D3's dispersion, laid the sheet on the film and set the stack's height. Then r²SCAN+rVV10 relaxed its atoms for up to about eight steps at Γ, and r²SCAN at one other k-point lined up the sheet and the film's middle by the potentials at their atoms. The insulator's edges are medians over 6 cells of the glass alone, which PET-MAD quenched and r²SCAN relaxed. They are from PBE0 with 1/ε∞ of exact exchange, in one snapshot of PET-MAD's zero-point and 300 K vibrations. The sheet is cut from the 2H crystal, as r²SCAN+rVV10 relaxes that. Its edges are the free sheet's in HSE06, each moved as spin–orbit coupling moves r²SCAN's. The code is our DFT code, but for the crystal, the spin–orbit shifts and the glass's ε∞, which are VASP's.", "check_against_measurements": {"summary": "This method failed its check, against 20 barriers for holes by photoemission on MoS₂ and WS₂ of one or more layers. A change of insulator was 1.31 eV off (root mean square), where 0.5 was allowed and predicting no change gives 1.28. The values were 1.0 eV off, and the worst, one each of TiO₂ and ZnO, 2.5 eV. Three changes of channel on silica were 0.95 eV off, against 0.57. Six conduction edges by internal photoemission were from 0.4 eV too low to 1.4 eV too high. These figures are from before hydrogen was tethered to the anions in the melt. The channel's gap, which the barrier for electrons subtracts, is unchecked, as are the density, the permittivity and the bonds.", "properties": {}}, "known_limit": "Where our DFT code holds a lanthanide's 4f shell in the core, it uses pslibrary's PAW files with an added f projector. That projector was set by agreement with VASP, so a repeat in VASP isn't wholly independent.", "caveats": ["The barriers rest on the dipoles of the film's faces, which the potential and the assumed amount of hydrogen set, and the standard errors leave that out. The potential feels no long-range field, and nothing keeps a film unpolarised. So a stack's barriers are for the film's middle, between faces whose own can differ by 2 eV. An insulator that is grown on a sheet may meet it quite differently, and its screening of the sheet's gap isn't included.", "A stack has a gap if r²SCAN gives it over 0.3 eV at its one k-point. The others are averaged in, and the mean is unsound if they are the majority.", "The learned potential treated Er as Y. DFT has Er with its 4f shell in the core, so the edges leave out any 4f levels.", "By our own rule, a cell is partly crystallised if its cations' strongest Bragg peak is over half a perfect crystal's. Glassy ones have 0.15 to 0.4 of it, and some lie between.", "The hybrid's gaps of these glasses can miss those of real films by about 2 eV either way. Silica's is 9.9 eV against a measured 8.9 (Afanas'ev and Stesmans, 2000).", "The quick quench leaves defects in some films, such as molecules of water, or silicon with under four anions."], "this_stack": {"electron_barrier_ev": -0.934, "hole_barrier_ev": 1.553, "r2scan_gap_at_one_k_point_ev": 1.511}, "mean_of_all_stacks": {"electron_barrier_ev": -0.679, "hole_barrier_ev": 1.299, "percent_with_a_gap": 100.0}, "partly_crystallised": true, "strongest_bragg_peak_of_the_cations": 0.523, "closest_pair_across_without_hydrogen": {"atoms": "S–O", "angstrom": 2.81}, "hydrogens_on_no_anion": 0, "oxygens_with_two_or_more_hydrogens": 0, "quench_ps": 15.3, "structure_from_learned_potential": {"lattice_angstrom": [[10.97, 0.0, 0.0], [-5.485, 9.5, 0.0], [0.0, 0.0, 26.405]], "sites_fractional": [["W", 0.1623, 0.6802, 0.0516], ["S", 0.8293, 0.3458, 0.993], ["S", 0.8301, 0.3485, 0.1117], ["W", 0.3294, 0.0141, 0.0524], ["S", 0.9967, 0.682, 0.9928], ["S", 0.9962, 0.6795, 0.1112], ["W", 0.1632, 0.1813, 0.0526], ["S", 0.8322, 0.8485, 0.9947], ["S", 0.8298, 0.8473, 0.1122], ["W", 0.3301, 0.514, 0.0523], ["S", 0.9955, 0.1794, 0.9934], ["S", 0.9967, 0.1811, 0.112], ["W", 0.4963, 0.8475, 0.0525], ["S", 0.163, 0.5132, 0.9929], ["S", 0.1628, 0.5148, 0.1108], ["W", 0.496, 0.3468, 0.0522], ["S", 0.1627, 0.0139, 0.9935], ["S", 0.1639, 0.0153, 0.1116], ["W", 0.6632, 0.6822, 0.0523], ["S", 0.3299, 0.3472, 0.9932], ["S", 0.331, 0.3483, 0.1118], ["W", 0.83, 0.0145, 0.0531], ["S", 0.497, 0.6818, 0.9933], ["S", 0.4961, 0.6812, 0.1116], ["W", 0.6628, 0.181, 0.0531], ["S", 0.3303, 0.8478, 0.9929], ["S", 0.328, 0.8461, 0.1105], ["W", 0.8306, 0.5136, 0.0516], ["S", 0.4966, 0.1803, 0.9934], ["S", 0.4953, 0.1805, 0.112], ["W", 0.9974, 0.8476, 0.0531], ["S", 0.6627, 0.5148, 0.993], ["S", 0.6645, 0.5157, 0.1096], ["W", 0.9959, 0.3465, 0.0524], ["S", 0.6635, 0.0151, 0.9942], ["S", 0.6621, 0.0136, 0.1122], ["O", 0.8135, 0.3022, 0.4532], ["In", 0.3268, 0.3504, 0.4957], ["In", 0.1649, 0.102, 0.3222], ["O", 0.1726, 0.9586, 0.7947], ["In", 0.2977, 0.5846, 0.8002], ["O", 0.5216, 0.171, 0.6575], ["O", 0.9772, 0.9983, 0.3656], ["O", 0.8985, 0.1683, 0.7522], ["In", 0.8622, 0.11, 0.5841], ["O", 0.474, 0.3133, 0.4646], ["In", 0.8613, 0.4779, 0.5855], ["O", 0.6325, 0.3456, 0.5658], ["O", 0.7607, 0.8814, 0.7962], ["O", 0.7019, 0.469, 0.7645], ["O", 0.7085, 0.02, 0.3956], ["O", 0.5976, 0.4138, 0.2181], ["In", 0.1304, 0.9294, 0.7119], ["O", 0.9355, 0.9692, 0.5824], ["In", 0.3595, 0.2155, 0.643], ["In", 0.3888, 0.7417, 0.2562], ["In", 0.7174, 0.7908, 0.2862], ["Er", 0.8309, 0.7604, 0.5423], ["In", 0.7013, 0.0719, 0.4694], ["In", 0.0794, 0.4565, 0.287], ["O", 0.3729, 0.7748, 0.4219], ["O", 0.2474, 0.5043, 0.2308], ["O", 0.454, 0.8521, 0.3274], ["O", 0.7644, 0.0814, 0.6571], ["O", 0.299, 0.1946, 0.2595], ["In", 0.5587, 0.5004, 0.5952], ["O", 0.0721, 0.2992, 0.6569], ["O", 0.4224, 0.8064, 0.8318], ["In", 0.8965, 0.1446, 0.3522], ["In", 0.5281, 0.2829, 0.7351], ["O", 0.2794, 0.8547, 0.7117], ["O", 0.334, 0.0301, 0.5485], ["Er", 0.1993, 0.4727, 0.6049], ["O", 0.6014, 0.6673, 0.5419], ["O", 0.8998, 0.8197, 0.4585], ["O", 0.1281, 0.8657, 0.2087], ["In", 0.4904, 0.6302, 0.702], ["O", 0.6723, 0.7447, 0.3631], ["O", 0.5435, 0.683, 0.2432], ["In", 0.216, 0.3875, 0.3769], ["In", 0.6316, 0.9198, 0.8412], ["O", 0.7843, 0.623, 0.6099], ["Er", 0.9371, 0.5718, 0.7996], ["O", 0.1969, 0.4183, 0.5233], ["O", 0.1655, 0.3673, 0.8081], ["O", 0.3135, 0.7044, 0.5468], ["O", 0.3668, 0.5344, 0.3251], ["O", 0.8694, 0.7411, 0.2995], ["In", 0.9516, 0.2607, 0.8245], ["In", 0.5127, 0.3344, 0.3824], ["In", 0.1326, 0.6284, 0.7073], ["O", 0.4782, 0.573, 0.7832], ["In", 0.5443, 0.1166, 0.576], ["O", 0.8724, 0.7202, 0.8305], ["O", 0.0797, 0.264, 0.3081], ["O", 0.0031, 0.6762, 0.3857], ["In", 0.7815, 0.5757, 0.6874], ["In", 0.9961, 0.332, 0.4894], ["O", 0.2687, 0.5381, 0.7166], ["O", 0.7175, 0.7206, 0.7107], ["O", 0.9316, 0.3293, 0.5679], ["O", 0.7355, 0.1372, 0.8481], ["O", 0.9331, 0.4256, 0.8607], ["O", 0.4805, 0.1303, 0.392], ["O", 0.2045, 0.9313, 0.3129], ["In", 0.7873, 0.9534, 0.7176], ["O", 0.9835, 0.0963, 0.8609], ["In", 0.9798, 0.9392, 0.8132], ["In", 0.8357, 0.716, 0.3829], ["O", 0.1141, 0.6168, 0.6262], ["O", 0.1964, 0.9983, 0.6365], ["In", 0.3503, 0.0346, 0.2489], ["O", 0.7191, 0.8916, 0.9056], ["In", 0.8813, 0.2856, 0.6903], ["In", 0.2337, 0.8197, 0.5896], ["In", 0.0348, 0.7296, 0.2696], ["In", 0.2381, 0.8013, 0.3669], ["O", 0.7267, 0.4853, 0.41], ["In", 0.367, 0.076, 0.4642], ["In", 0.5893, 0.0696, 0.3438], ["O", 0.3885, 0.8923, 0.2112], ["O", 0.9745, 0.4416, 0.7462], ["In", 0.1406, 0.0283, 0.5617], ["In", 0.474, 0.7008, 0.3765], ["O", 0.5672, 0.1364, 0.495], ["In", 0.3226, 0.8993, 0.7931], ["O", 0.0987, 0.49, 0.3658], ["In", 0.6826, 0.3751, 0.485], ["O", 0.7999, 0.2789, 0.337], ["In", 0.4986, 0.9843, 0.6912], ["O", 0.1685, 0.6745, 0.7942], ["O", 0.3647, 0.5108, 0.4373], ["O", 0.9211, 0.4984, 0.2595], ["O", 0.8951, 0.1027, 0.4994], ["O", 0.9837, 0.7037, 0.7209], ["In", 0.2802, 0.6201, 0.4758], ["Er", 0.1446, 0.272, 0.7318], ["O", 0.2061, 0.8956, 0.4345], ["O", 0.0041, 0.0119, 0.733], ["Er", 0.4276, 0.4364, 0.2619], ["In", 0.0371, 0.7229, 0.4702], ["In", 0.6891, 0.6572, 0.7901], ["In", 0.7067, 0.3643, 0.2751], ["O", 0.0682, 0.5484, 0.4681], ["O", 0.5627, 0.8498, 0.7175], ["O", 0.0653, 0.8089, 0.5462], ["O", 0.5627, 0.1479, 0.2749], ["O", 0.5352, 0.4392, 0.6745], ["O", 0.5041, 0.091, 0.7625], ["O", 0.1904, 0.6834, 0.2921], ["O", 0.6549, 0.9947, 0.5507], ["In", 0.9036, 0.4492, 0.3921], ["In", 0.0066, 0.0432, 0.4443], ["O", 0.344, 0.3262, 0.5814], ["In", 0.517, 0.7862, 0.576], ["O", 0.8481, 0.5677, 0.5143], ["O", 0.5817, 0.4307, 0.3142], ["O", 0.8129, 0.4125, 0.6598], ["O", 0.7666, 0.0039, 0.2883], ["O", 0.4433, 0.9086, 0.6166], ["O", 0.3083, 0.2106, 0.7196], ["O", 0.1876, 0.1276, 0.49], ["O", 0.4363, 0.6068, 0.6248], ["O", 0.0367, 0.2451, 0.4203], ["O", 0.2921, 0.2463, 0.3775], ["H", 0.2157, 0.4942, 0.1961], ["H", 0.1902, 0.8356, 0.1938], ["H", 0.6385, 0.4435, 0.1851], ["H", 0.7538, 0.0444, 0.2578], ["H", 0.7013, 0.1855, 0.8688], ["H", 0.9367, 0.4264, 0.8971], ["H", 0.7135, 0.8014, 0.9068], ["H", 0.9047, 0.0399, 0.8839]]}, "structure_after_r2scan": {"lattice_angstrom": [[10.97, 0.0, 0.0], [-5.485, 9.5, 0.0], [0.0, 0.0, 26.405]], "sites_fractional": [["W", 0.244, 0.694, 0.0483], ["S", 0.9087, 0.3586, 0.9897], ["S", 0.9104, 0.3604, 0.1087], ["W", 0.4101, 0.0256, 0.0491], ["S", 0.0763, 0.6933, 0.9892], ["S", 0.0776, 0.6929, 0.1081], ["W", 0.2427, 0.1927, 0.0491], ["S", 0.9103, 0.8602, 0.9895], ["S", 0.9092, 0.8593, 0.1084], ["W", 0.4099, 0.5258, 0.0491], ["S", 0.0763, 0.1927, 0.9895], ["S", 0.0762, 0.1929, 0.1086], ["W", 0.5762, 0.8592, 0.0485], ["S", 0.2431, 0.5257, 0.9894], ["S", 0.243, 0.5271, 0.1077], ["W", 0.5758, 0.3592, 0.0493], ["S", 0.2432, 0.0261, 0.9897], ["S", 0.2437, 0.0262, 0.1085], ["W", 0.743, 0.6934, 0.0486], ["S", 0.4096, 0.359, 0.9897], ["S", 0.4087, 0.3591, 0.1086], ["W", 0.9096, 0.0263, 0.049], ["S", 0.575, 0.6913, 0.9896], ["S", 0.5767, 0.6931, 0.1084], ["W", 0.7427, 0.1933, 0.0498], ["S", 0.4106, 0.8603, 0.9887], ["S", 0.4104, 0.8587, 0.108], ["W", 0.9102, 0.5264, 0.0489], ["S", 0.5767, 0.193, 0.99], ["S", 0.5752, 0.1924, 0.1091], ["W", 0.0762, 0.8595, 0.0491], ["S", 0.7427, 0.5255, 0.9895], ["S", 0.744, 0.5273, 0.108], ["W", 0.0759, 0.359, 0.0489], ["S", 0.7433, 0.0285, 0.9902], ["S", 0.7423, 0.0252, 0.1087], ["O", 0.7899, 0.2994, 0.4545], ["In", 0.3004, 0.3442, 0.4978], ["In", 0.1364, 0.0995, 0.3232], ["O", 0.1647, 0.9596, 0.7975], ["In", 0.2832, 0.58, 0.8032], ["O", 0.5015, 0.1697, 0.659], ["O", 0.9498, 0.9921, 0.3679], ["O", 0.8848, 0.171, 0.7521], ["In", 0.8381, 0.1023, 0.584], ["O", 0.4466, 0.3073, 0.4659], ["In", 0.8324, 0.4677, 0.5849], ["O", 0.6064, 0.3399, 0.5667], ["O", 0.7519, 0.8791, 0.7971], ["O", 0.6938, 0.4707, 0.7643], ["O", 0.6793, 0.015, 0.396], ["O", 0.5756, 0.4266, 0.2183], ["In", 0.1229, 0.9351, 0.715], ["O", 0.9101, 0.9602, 0.5827], ["In", 0.3397, 0.2176, 0.6454], ["In", 0.3583, 0.7404, 0.2557], ["In", 0.6879, 0.7842, 0.2876], ["Er", 0.8095, 0.7547, 0.543], ["In", 0.6767, 0.0688, 0.4697], ["In", 0.0515, 0.4526, 0.2889], ["O", 0.3438, 0.769, 0.4222], ["O", 0.2192, 0.5001, 0.2333], ["O", 0.4274, 0.8492, 0.3272], ["O", 0.7507, 0.0817, 0.6583], ["O", 0.2739, 0.1963, 0.2614], ["In", 0.5402, 0.4998, 0.5971], ["O", 0.0656, 0.3027, 0.6587], ["O", 0.4118, 0.8028, 0.8347], ["In", 0.8692, 0.1381, 0.3542], ["In", 0.5172, 0.2849, 0.7349], ["O", 0.2718, 0.8599, 0.7149], ["O", 0.3099, 0.0208, 0.5494], ["Er", 0.1886, 0.4722, 0.6063], ["O", 0.584, 0.6671, 0.544], ["O", 0.875, 0.8147, 0.4607], ["O", 0.088, 0.87, 0.2117], ["In", 0.4776, 0.6297, 0.7048], ["O", 0.644, 0.7392, 0.3647], ["O", 0.5121, 0.679, 0.2449], ["In", 0.1892, 0.382, 0.3786], ["In", 0.6208, 0.9034, 0.8466], ["O", 0.7656, 0.6197, 0.6105], ["Er", 0.9288, 0.5733, 0.7985], ["O", 0.1718, 0.4129, 0.5261], ["O", 0.1461, 0.3632, 0.8098], ["O", 0.2991, 0.7003, 0.548], ["O", 0.3398, 0.5261, 0.327], ["O", 0.8389, 0.7333, 0.3017], ["In", 0.9299, 0.2516, 0.8259], ["In", 0.4822, 0.3285, 0.3832], ["In", 0.128, 0.6337, 0.7088], ["O", 0.469, 0.5756, 0.7866], ["In", 0.5199, 0.1118, 0.5769], ["O", 0.8637, 0.7187, 0.8316], ["O", 0.0514, 0.2578, 0.3099], ["O", 0.9756, 0.6704, 0.3875], ["In", 0.774, 0.5801, 0.6881], ["In", 0.9722, 0.3286, 0.4912], ["O", 0.2581, 0.537, 0.7207], ["O", 0.7054, 0.721, 0.7115], ["O", 0.9052, 0.3219, 0.5697], ["O", 0.7087, 0.1217, 0.85], ["O", 0.9091, 0.4187, 0.8567], ["O", 0.4552, 0.1261, 0.3927], ["O", 0.1762, 0.9289, 0.3141], ["In", 0.7756, 0.9551, 0.7199], ["O", 0.9698, 0.095, 0.8624], ["In", 0.9704, 0.9386, 0.815], ["In", 0.8082, 0.7111, 0.3846], ["O", 0.108, 0.6146, 0.6286], ["O", 0.1778, 0.0031, 0.639], ["In", 0.3186, 0.0321, 0.2494], ["O", 0.7256, 0.8684, 0.9045], ["In", 0.8735, 0.2902, 0.6892], ["In", 0.2155, 0.8117, 0.5892], ["In", 0.0063, 0.7263, 0.271], ["In", 0.2104, 0.799, 0.3678], ["O", 0.698, 0.479, 0.4101], ["In", 0.342, 0.0715, 0.4651], ["In", 0.5631, 0.0672, 0.3429], ["O", 0.3457, 0.8848, 0.2106], ["O", 0.9659, 0.4476, 0.7442], ["In", 0.1169, 0.0192, 0.5643], ["In", 0.446, 0.6977, 0.3764], ["O", 0.5425, 0.1325, 0.4957], ["In", 0.3146, 0.899, 0.796], ["O", 0.0716, 0.4848, 0.3676], ["In", 0.6555, 0.37, 0.485], ["O", 0.7727, 0.2738, 0.3374], ["In", 0.4891, 0.9873, 0.6926], ["O", 0.1575, 0.6751, 0.7966], ["O", 0.3391, 0.5039, 0.4389], ["O", 0.8924, 0.4946, 0.2608], ["O", 0.8695, 0.0977, 0.5003], ["O", 0.9754, 0.7085, 0.7221], ["In", 0.2581, 0.6158, 0.4772], ["Er", 0.1289, 0.2714, 0.7341], ["O", 0.1795, 0.892, 0.4359], ["O", 0.9946, 0.0169, 0.7358], ["Er", 0.4018, 0.4358, 0.2636], ["In", 0.0121, 0.7173, 0.4714], ["In", 0.6799, 0.6552, 0.7909], ["In", 0.6771, 0.3631, 0.2752], ["O", 0.0464, 0.5456, 0.4717], ["O", 0.551, 0.8508, 0.7185], ["O", 0.0419, 0.7999, 0.5487], ["O", 0.5322, 0.1469, 0.2747], ["O", 0.5182, 0.4385, 0.6761], ["O", 0.4989, 0.0966, 0.7653], ["O", 0.1615, 0.68, 0.2939], ["O", 0.631, 0.9924, 0.5519], ["In", 0.8749, 0.4431, 0.3924], ["In", 0.9841, 0.0387, 0.4461], ["O", 0.325, 0.3294, 0.5834], ["In", 0.5007, 0.7853, 0.5789], ["O", 0.8207, 0.5622, 0.5145], ["O", 0.551, 0.4262, 0.3152], ["O", 0.7942, 0.4105, 0.6602], ["O", 0.7412, 0.9989, 0.2897], ["O", 0.4236, 0.9061, 0.6188], ["O", 0.2931, 0.2114, 0.7228], ["O", 0.1623, 0.1214, 0.4931], ["O", 0.4188, 0.6058, 0.6275], ["O", 0.0115, 0.2406, 0.4224], ["O", 0.2613, 0.2367, 0.3807], ["H", 0.1897, 0.4867, 0.1982], ["H", 0.1418, 0.8381, 0.192], ["H", 0.6289, 0.4736, 0.1885], ["H", 0.748, 0.0441, 0.2577], ["H", 0.6513, 0.1471, 0.8294], ["H", 0.8625, 0.3934, 0.889], ["H", 0.7473, 0.7961, 0.8947], ["H", 0.8953, 0.0352, 0.8864]]}, "definitions": "The barrier for holes is the channel's valence edge less the insulator's, and that for electrons is the insulator's conduction edge less the channel's. By our own rule, the glass's valence edge passes over one filled level for every 20 anions, which in oxides usually puts it 0.2 to 0.7 eV under the highest, and with nitrogen can put it further. Its conduction edge passes over up to as many empty levels that are spread over fewer than ten atoms.", "run_times": ["r²SCAN and HSE06 on the channel in our DFT code, 2 runs (3 to 12 atoms): 22 to 28 s each on 16 vCPUs (AMD EPYC, Intel Xeon).", "melt, quench and vibrations of the glass with PET-MAD, 6 runs (115 atoms): 1,859 to 2,438 s each on 4 vCPUs (AMD EPYC).", "r²SCAN relaxation of the glass in our DFT code, 6 runs (115 atoms): 182 to 419 s each on 16 vCPUs (AMD EPYC).", "levels of the glass in our DFT code, once with HSE06 and twice with dielectric-dependent PBE0, 6 runs (115 atoms): 327 to 996 s each on 16 vCPUs (AMD EPYC, Intel Xeon).", "melt and quench of the film with PET-MAD, 16 runs (137 atoms): 881 to 2,602 s each on 4 vCPUs (AMD EPYC, Intel Xeon).", "relaxation of the sheet on the film with PET-MAD and D3, 16 runs (173 atoms): 223 to 581 s each on 4 vCPUs (AMD EPYC, Intel Xeon).", "r²SCAN+rVV10 relaxation of the stack in our DFT code, 16 runs (173 atoms): 62 to 186 s each on 16 vCPUs (AMD EPYC, Intel Xeon)."]}